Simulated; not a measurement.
{"reaction": "[BMe2Br]2 → 2 BMe2Br", "what": "Splitting the dimer of bromodimethylborane, in the gas", "ligands": {"Me": "methyl"}, "about": "Each species is calculated as one uncharged molecule in vacuum, in its lowest form found, whatever its form in a real solid, liquid or vapour. Molecules are chosen to fill series, and some have never been made.", "series": ["Splitting the dimer of MMe2Br, in the gas", "Splitting the dimer of BBrZ2, in the gas", "Splitting the dimer of BMe2Z, in the gas"], "method": {"program": "The DFT code, in Gaussian basis sets, with all electrons and scalar relativity (X2C).", "structures": "Shapes, conformers and spins were searched with the learned potential OrbMol-v2. The lowest few of each spin were then relaxed in PBE0-D3(BJ), which also gave the harmonic vibrations. That used x2c-TZVPPall on C and H, and the energies' basis on other atoms.", "energies": "Single points on those structures, each with a search for lower electronic states, in x2c-TZVPPall (quadruple zeta from K on) with added diffuse functions, and with no counterpoise correction. Open shells are unrestricted, and so is a singlet where that lowers it. Each species has the spin that is lowest in ωB97M-V, which is the main method. ωB97M(2) is a double hybrid.", "CCSD(T)": "On restricted Hartree–Fock orbitals, in x2c-TZVPPall, plus MP2's change on going to x2c-QZVPPall with added diffuse functions. Hf to Hg instead have cc-pwCVTZ-PP and cc-pwCVQZ-PP, with core potentials. The valence is correlated, with any shells just under it, and the rest is frozen. It isn't extrapolated to a complete basis.", "thermal_terms": "An ideal gas at 1 bar, of rigid rotors with PBE0-D3(BJ)'s unscaled harmonic vibrations. The entropy of modes under about 100 cm⁻¹ is damped by Grimme's formula. Only one conformer counts, so entropies and free energies of floppy molecules are rough. All the methods share these terms, and the spin–orbit shift.", "charges_and_bond_orders": "Intrinsic charges and spin populations come from the DFT code's own form of intrinsic atomic orbitals, and bond orders are Wiberg–Mayer indices in similar orbitals.", "spin_orbit_coupling": "Only degenerate radicals' first-order lowering is counted, from their PBE0 orbitals, or for a free atom from the DFT code's built-in PBE atom."}, "check_against_measurements": "This reaction counts as unchecked, as the check had too few cases like it. On 20 measured enthalpies of splitting dimers (halides of Li, Na, K, Al, Ga, In, Sn and Fe, and Al2Me6), ωB97M-V is off by a mean of 5 kJ/mol (3.1%), and passes the marks that were set beforehand.", "check_of_the_search": "Of 139 random reactions that were searched again, with 2.5 times the effort and other random starts, 0 of 263 species and 2 of 32 saddles came out over 4 kJ/mol lower. The largest fall in a barrier was 41 kJ/mol (13%). The reaction enthalpies moved by a mean of 0.1 kJ/mol (0.04%). That leaves out 1 whose repeat hadn't ended.", "products_less_reactants": {"enthalpy_at_298_K_kJ_per_mol": {"ωB97M-V": 15.0, "PBE0-D3(BJ)": 13.2, "r²SCAN-D4": 12.6, "ωB97M(2)": 12.5, "CCSD(T)": 15.1}, "agreement": "The 5 values agree on its sign. They span 3 kJ/mol, or 18% of ωB97M-V's.", "its_parts_kJ_per_mol": {"ωB97M-V electronic energy": 20.1, "spin–orbit shift": 0.0, "PBE0-D3(BJ) zero-point energy": -1.5, "heating to 298 K": -3.6}, "PBE0-D3(BJ)_entropy_at_298_K_J_per_mol_K": 158, "ωB97M-V_Gibbs_energy_at_1_bar_kJ_per_mol": {"298 K": -32, "500 K": -69, "700 K": -106}, "D3(BJ)_dispersion's_part_of_PBE0's_value_kJ_per_mol": 16.4}, "ceilings_on_the_rate": {"method": "A rough ceiling, as no path was searched: the equilibrium constant, times the rate at which the two products would rejoin if every collision of hard spheres 5 Å across did so, and at most kT/h. A barrier to rejoining, a change of spin or the need to line up makes the real rate lower, perhaps by powers of ten. It's the forward rate alone, in the high-pressure limit, so a small molecule at a reactor's pressure can be far slower, and a surface far faster. The rates aren't checked against measurements, and an error of 10 kJ/mol changes one 8-fold at 300 °C. The methods share their entropies, whose error can be tenfold too, and isn't in the spread.", "200 °C": "In every method it's at the cap that kT/h sets, 10^13.0 per s, so the energies don't limit it.", "300 °C": "In every method it's at the cap that kT/h sets, 10^13.1 per s, so the energies don't limit it.", "400 °C": "In every method it's at the cap that kT/h sets, 10^13.1 per s, so the energies don't limit it."}, "species": [{"species": "[BMe2Br]2", "name": "bromodimethylborane dimer", "formula": "C4H12B2Br2", "spin": "singlet", "starts_relaxed": {"by the learned potential": 48, "by DFT, until clearly higher": 4}, "in_PBE0-D3(BJ)": {"bonds_to_the_centre": [{"ligand": "Me", "count": 4, "distances_Å": {"B–C": 1.554}, "bond_order": 1.05, "relaxed_force_constant_N_per_m": 385, "ligand's_intrinsic_charge_e": -0.1}, {"ligand": "Br", "count": 2, "distances_Å": {"B–Br": 1.95}, "bond_order": 1.14, "relaxed_force_constant_N_per_m": 223, "ligand's_intrinsic_charge_e": -0.1}], "angles_degrees": {"Br–B–C": [117], "C–B–C": [126]}, "distance_between_the_centres_Å": 3.699, "bond_order_between_the_centres": 0.0, "centre's_charge_e": {"intrinsic": 0.3, "Bader": 1.93}, "dipole_moment_D": 0.08, "highest_filled_level_eV": -7.86, "orbital_gap_eV": 6.93, "zero_point_energy_kJ_per_mol": 408.6, "entropy_at_298_K_J_per_mol_K": 507, "strongest_harmonic_infrared_bands_[cm⁻¹,km/mol]": [[800, 56], [918, 80], [1074, 323], [1322, 80], [1339, 271]], "atoms_Å": "B 0.000 0.000 0.000; C 1.122 -0.152 1.064; H 0.889 -0.886 1.836; H 2.016 -0.523 0.545; H 1.388 0.797 1.531; C -0.318 1.282 -0.817; H -1.368 1.365 -1.098; H 0.248 1.222 -1.757; H -0.003 2.194 -0.308; Br -0.970 -1.618 -0.493; B -3.055 -0.617 1.993; C -4.221 -0.531 0.970; H -4.043 0.191 0.173; H -5.107 -0.177 1.514; H -4.471 -1.500 0.537; C -2.657 -1.867 2.825; H -1.598 -1.896 3.082; H -3.204 -1.815 3.776; H -2.941 -2.802 2.339; Br -2.132 1.049 2.416"}}, {"species": "BMe2Br", "name": "bromodimethylborane", "formula": "C2H6BBr", "spin": "singlet", "starts_relaxed": {"by the learned potential": 16, "by DFT, until clearly higher": 1}, "in_PBE0-D3(BJ)": {"bonds_to_the_centre": [{"ligand": "Me", "count": 2, "distances_Å": {"B–C": 1.555}, "bond_order": 1.05, "relaxed_force_constant_N_per_m": 384, "ligand's_intrinsic_charge_e": -0.1}, {"ligand": "Br", "count": 1, "distances_Å": {"B–Br": 1.935}, "bond_order": 1.2, "relaxed_force_constant_N_per_m": 245, "ligand's_intrinsic_charge_e": -0.09}], "angles_degrees": {"Br–B–C": [118], "C–B–C": [124]}, "centre's_charge_e": {"intrinsic": 0.3, "Bader": 1.93}, "dipole_moment_D": 1.79, "highest_filled_level_eV": -7.84, "orbital_gap_eV": 6.95, "zero_point_energy_kJ_per_mol": 203.6, "entropy_at_298_K_J_per_mol_K": 332, "strongest_harmonic_infrared_bands_[cm⁻¹,km/mol]": [[501, 26], [1073, 215], [1171, 32], [1320, 34], [1340, 132]], "atoms_Å": "B 0.000 0.000 0.000; C 1.122 -0.682 -0.832; H 2.015 -0.071 -0.966; H 0.710 -0.859 -1.835; H 1.397 -1.662 -0.436; C -1.047 -0.766 0.857; H -0.616 -0.875 1.862; H -1.995 -0.243 0.979; H -1.224 -1.779 0.489; Br -0.099 1.932 -0.034"}}], "notes_on_the_results": {"remarks": ["The lowest dimer found is a loose pair, with no bonded bridge."]}, "run_times": ["search over shapes, conformers and spins, with the learned potential OrbMol-v2, 2 runs (10 to 20 atoms): 24 to 143 s each on 4 vCPUs (AMD EPYC).", "PBE0-D3(BJ) relaxations and vibrations, in the DFT code (20 atoms): 428 s on 8 vCPUs (AMD EPYC).", "single points in four functionals, with PBE0's charges and bond orders, in the DFT code (20 atoms): 133 s on 8 vCPUs (AMD EPYC).", "PBE0-D3(BJ) relaxations and vibrations, in the DFT code (10 atoms): 93 s on 4 vCPUs (AMD EPYC).", "single points in four functionals, with PBE0's charges and bond orders, in the DFT code (10 atoms): 73 s on 4 vCPUs (AMD EPYC).", "CCSD(T) in a triple-zeta basis, and MP2 in a quadruple-zeta one, in the DFT code (20 atoms): 416 s on 32 vCPUs (AMD EPYC).", "CCSD(T) in a triple-zeta basis, and MP2 in a quadruple-zeta one, in the DFT code (10 atoms): 48 s on 8 vCPUs (AMD EPYC)."]}